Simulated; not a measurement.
{"formula": "In3GaSb4", "space_group": "P-43m", "property": "pair of antisites", "of": {"defect": "Ga and In on each other's sites", "charge": 0}, "method": {"name": "r²SCAN+rVV10 supercell, relaxed in a fixed cell", "program": "dft", "known_error": "It wasn't checked against measurement; in seven tests a larger cell changed it by up to 0.34 eV, and may change it by more where the two atoms aren't neighbours or leave their sites."}, "notes": ["Two nearby atoms of unlike elements, from among Ga, In and Sb, were exchanged in a supercell of 64 atoms that repeats every 12.8 Å, and all atoms were relaxed in the fixed cell.", "Only the neutral defect was calculated, though in a crystal with a gap a charged one may cost less.", "The values leave out spin–orbit coupling.", "The remaining notes are on the crystal's structure and ground state.", "With spin–orbit coupling a gap in r²SCAN+rVV10 is usually too narrow, so it needn't be nearer the real one than the gap without."], "caution": "Some of these results are doubtful; see the notes after them.", "values": {"energy_to_exchange_two_nearby_atoms_eV": -0.06}, "structure": {"cell": {"a": 6.418}, "sites": [["In", "3c", 0, 0.5, 0.5], ["Ga", "1a", 0, 0, 0], ["Sb", "4e", 0.2409, 0.2409, 0.2409]], "relaxed_in": "r²SCAN+rVV10", "starting_structure": "an ordered model of a disordered alloy, made by putting other elements into a structure from the Materials Project or the Crystallography Open Database and relaxing it with the learned potential PET-OMat"}, "ground_state": {"method": "r²SCAN+rVV10", "program": "dft", "energy_above_hull_meV_per_atom": 12, "magnetic_order": "none"}, "notes_on_the_results": {"notes": ["The cheapest pair is Ga–In (4.54 Å), whose exchange takes −0.06 eV. Since that is below zero, the crystal is lower with some atoms exchanged than in this order.", "The mean distance to the atoms that were nearest to each site goes from 2.68 to 2.82 Å with In on Ga's site (4 Sb) and from 2.81 to 2.67 Å with Ga on In's site (4 Sb).", "The crystal's gap in r²SCAN+rVV10 is 0.11 eV, and the swap leaves no level deep in it, and no free electrons or holes.", "A learned potential (PET-OMat) gave DFT its first guess, and found no other low minimum by pushing the atoms around this pair, leaving aside any in which it goes back. Further pairs were relaxed only with that potential, which puts Ga–Sb (2.68 Å) and In–Sb (2.81 Å) higher, though it can misrank them.", "The remaining notes are on the crystal's structure and ground state.", "Another structure of this formula, one from Alexandria in space group I-42m, lies 7 meV per atom below the crystal.", "In r²SCAN+rVV10, a gap as narrow as this crystal's is often half the real one, or less."]}, "run_times": {"this_property": ["The learned potential PET-OMat, relaxations of a supercell with an antisite pair (64 atoms, 3 defect positions): 24 s on 16 vCPUs (AMD EPYC).", "r²SCAN+rVV10 relaxation in a fixed cell, 2 runs (64 atoms, 4 k-points, 4 steps): 34 to 41 s each on 16 vCPUs (AMD EPYC).", "r²SCAN+rVV10 single point, 3 runs (64 atoms): from 42 s (4 k-points, spin-polarised) to 1.8 min (3×3×3 k-mesh) on 16 vCPUs (AMD EPYC), summing to 3.3 min.", "r²SCAN+rVV10 single point, 2 runs (8 atoms): 6 s (32 k-points) and 12 s (6×6×6 k-mesh) on 4 vCPUs (AMD EPYC).", "Together these used 81 vCPU-minutes.", "Its runs, timed or not, include those on the perfect crystal."]}}